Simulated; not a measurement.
{"formula": "CaMgNbO4F", "space_group": "C2/c", "property": "electric field gradients and quadrupole couplings", "method": {"name": "r²SCAN", "program": "dft", "known_error": "In our tests on 74 crystals, 83 quadrupole couplings of various elements lay typically 10% from the measured ones, and within 25% four times in five, though small ones can be far off."}, "notes": ["The gradients are for atoms at rest. Vzz is the tensor's principal value of largest size. A coupling is the size of eQVzz/h, for the isotope's tabulated quadrupole moment Q (Stone, IAEA, INDC(NDS)-0833, 2021). A site's number counts its element's sites in the structure's order.", "The remaining notes are on the crystal's structure and ground state.", "In a wide-gap oxide of Ti, V, Nb, Ta, Mo or W, the gap in r²SCAN is typically 0 to 15% below the measured edge of absorption, by our tests."], "caution": "Some of these results are doubtful; see the notes after them.", "values": {"sites": {"Ca": {"Vzz_1e21_V_per_m2": 4.89, "asymmetry": 0.36, "isotope": "43Ca", "quadrupole_coupling_size_MHz": 4.82, "highest_NQR_line_MHz": 1.02}, "Mg": {"Vzz_1e21_V_per_m2": -0.85, "asymmetry": 0.55, "isotope": "25Mg", "quadrupole_coupling_size_MHz": 4.08, "highest_NQR_line_MHz": 1.16}, "Nb": {"Vzz_1e21_V_per_m2": 7.85, "asymmetry": 0.81, "Vzz_axis": "at 41° to its shortest bond (to O)", "isotope": "93Nb", "quadrupole_coupling_size_MHz": 60.8, "highest_NQR_line_MHz": 9.56}, "O1": {"Vzz_1e21_V_per_m2": 0.68, "asymmetry": 0.43, "isotope": "17O", "quadrupole_coupling_size_MHz": 0.422, "highest_NQR_line_MHz": 0.122}, "O2": {"Vzz_1e21_V_per_m2": 0.96, "asymmetry": 0.79, "isotope": "17O", "quadrupole_coupling_size_MHz": 0.594, "highest_NQR_line_MHz": 0.163}, "F": {"Vzz_1e21_V_per_m2": -4.29, "asymmetry": 0.54}}}, "structure": {"cell": {"a": 6.978, "b": 9.179, "c": 7.374, "beta": 115.82}, "sites": [["Ca", "4e", 0, 0.3241, 0.25], ["Mg", "4a", 0, 0, 0], ["Nb", "4e", 0, 0.6857, 0.25], ["O", "8f", 0.1208, 0.2071, 0.6117], ["O", "8f", 0.1914, 0.4411, 0.9292], ["F", "4e", 0, 0.0777, 0.25]], "relaxed_in": "r²SCAN", "starting_structure": "a calculated one from the Open Quantum Materials Database"}, "ground_state": {"method": "r²SCAN", "program": "dft", "energy_above_hull_meV_per_atom": 61, "magnetic_order": "none"}, "notes_on_the_results": {"notes": ["By Löwdin's projections, Nb's d orbitals hold 3.22 electrons, and dxy + dx²−y² − (dxz + dyz)/2 − dz² is +0.02, with z along the axis of Vzz. These counts move charge from anions to cations, so they compare only between sites with like neighbours, and to about 0.03 electron. A positive imbalance makes Vzz more positive, but uneven p orbitals, which aren't counted, often outweigh it.", "Where the asymmetry is near 1, Vzz's sign and axis say little."]}, "run_times": {"this_property": ["r²SCAN single point with electric field gradients (16 atoms, 175 k-points): 6 s on 16 vCPUs (AMD EPYC).", "r²SCAN single point (16 atoms, 175 k-points): 10 s on 16 vCPUs (AMD EPYC).", "Together these used 4.3 vCPU-minutes."]}}